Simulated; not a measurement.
{"formula": "SrPd2Sn2", "space_group": "P2_1/m", "property": "plasma frequency and Fermi velocity", "method": {"name": "r²SCAN", "program": "The DFT code and BoltzTraP2 26.3.1", "known_error": "In our tests on 28 metals, its plasma frequencies missed the measured ones by 13% in the median and were mostly too high, most of all in the magnets Fe and FeSn, at 1.7 and 2.6 times the measured."}, "notes": ["BoltzTraP2 interpolated the bands from 1786 irreducible k-points. The sums over the Fermi surface are at 300 K, without spin–orbit coupling. The plasma frequency is Drude's, unscreened. All electrons are taken to have one mean free path λ, which isn't calculated. Correlations that make electrons heavier are left out."], "values": {"plasma_frequency_eV": 4.87, "rms_fermi_velocity_1e5_m_per_s": 6.77, "resistivity_times_mean_free_path_1e-16_ohm_m2": 14.4, "lowest_plasma_frequency_eV": 3.45, "highest_plasma_frequency_eV": 5.49, "resistivity_times_mean_free_path_along_best_axis_1e-16_ohm_m2": 11.1, "resistivity_times_mean_free_path_along_worst_axis_1e-16_ohm_m2": 32.0}, "structure": {"cell": {"a": 4.663, "b": 4.642, "c": 10.766, "beta": 91.17}, "sites": [["Sr", "2e", 0.2419, 0.25, 0.2452], ["Pd", "2e", 0.2581, 0.25, 0.6314], ["Pd", "2e", 0.78, 0.25, 0.0003], ["Sn", "2e", 0.2721, 0.25, 0.8799], ["Sn", "2e", 0.7518, 0.25, 0.5002]], "relaxed_in": "r²SCAN", "starting_structure": "a calculated one, made by putting other elements into a structure from the Materials Project or the Crystallography Open Database and relaxing it with the learned potential PET-OMat"}, "ground_state": {"method": "r²SCAN", "program": "dft", "energy_above_hull_meV_per_atom": 0, "magnetic_order": "none"}, "notes_on_the_results": {"notes": ["The plasma frequency is 5.49 eV along b, 5.39 along a and 3.45 normal to the ab plane, with a root mean square of 4.87. On their own k-mesh, these sums have 0.46 states per eV and atom at the Fermi level.", "The resistivity times λ is 11.1 × 10⁻¹⁶ Ω m² along b, 11.5 along a and 32.0 normal to the ab plane, with a harmonic mean of 14.4."]}, "run_times": {"this_property": ["r²SCAN single point with band energies, 8 runs (10 atoms, 196 k-points): from 13 s (bands at 88 k-points) to 28 s (bands at 893 k-points) on 16 vCPUs (AMD EPYC), summing to 2.5 min.", "BoltzTraP2, band interpolation and Boltzmann transport, 4 runs (10 atoms): from 5 s (7 bands, 88 irreducible k-points) to 18 s (8 bands, 1,786 irreducible k-points) on 4 vCPUs (Intel Xeon), summing to 40 s.", "Together these used 43 vCPU-minutes."]}}